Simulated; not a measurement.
{"formula": "BaMgHgF6", "space_group": "Imma", "property": "refractive index and optical absorption", "method": {"name": "r²SCAN by independent particles, moved to HSE06's gap, without excitons, local fields, phonons or spin–orbit coupling", "program": "dft", "known_error": "In our tests on 54 crystals with direct gaps over 1.2 eV, it missed the refractive index measured below the gap by 3% on average, while Abbe numbers were about a quarter too high, and absorption near the edge was often only half the measured."}, "notes": ["If p, d or f levels of Hg form a band edge, spin–orbit coupling mixes them, which can brighten a weak or forbidden transition, though not one that parity forbids, and can shrink the spread between polarisations.", "The onsets rest on HSE06's gap, which is too narrow in such halides, and leave out excitons, which lower a real edge and so take back part of that error. In our tests on five, that gap lay from 1.5 eV under the measured edge of absorption to 0.3 above it.", "The remaining notes are on the crystal's structure and ground state.", "The gap of a halide in r²SCAN is typically 25 to 35% too narrow, by our tests.", "With spin–orbit coupling a gap in r²SCAN is usually too narrow, so it needn't be nearer the real one than the gap without."], "caution": "Some of these results are doubtful; see the notes after them.", "structure": {"cell": {"a": 7.155, "b": 7.239, "c": 10.155}, "sites": [["Ba", "4e", 0, 0.25, 0.5813], ["Mg", "4c", 0.25, 0.25, 0.25], ["Hg", "4a", 0, 0, 0], ["F", "4e", 0, 0.25, 0.1712], ["F", "4e", 0, 0.25, 0.8651], ["F", "16j", 0.1985, 0.0595, 0.3825]], "relaxed_in": "r²SCAN", "starting_structure": "a calculated one from the Alexandria database"}, "values": {"refractive_index_at_long_wavelengths": 1.57, "electronic_permittivity": 2.48, "refractive_index_at_589_nm": 1.59, "refractive_index_at_589_nm_by_polarisation": {"along a": 1.59, "along b": 1.6, "along c": 1.58}, "birefringence_at_long_wavelengths": 0.015, "birefringence_at_589_nm": 0.016, "abbe_number": 52, "onset_of_direct_absorption_at_1_per_μm_eV": 5.21, "onset_above_band_gap_eV": 0.64, "onset_of_direct_absorption_at_10_per_μm_eV": 5.76, "direct_absorption_at_589_nm_per_μm": 0, "efficiency_of_an_ideal_solar_cell_0.5_μm_thick_by_direct_absorption_percent": 0.0}, "ground_state": {"method": "r²SCAN", "program": "dft", "energy_above_hull_meV_per_atom": 38, "magnetic_order": "none"}, "notes_on_the_results": {"notes": ["Every transition is moved up by 1.37 eV, which makes the least direct gap 4.77 eV, as in HSE06. The band gap in HSE06 is 4.56 eV, and without phonons nothing is absorbed between the two.", "The transition across r²SCAN's least direct gap, at Γ, is forbidden or nearly so: its Kane energy 2|p|²/m is under 0.01 eV. The first transition at that point whose mean Kane energy is 1 eV or more lies 0.66 eV higher.", "Direct absorption that is under 1 per μm, but can still matter in a thick piece, begins at the least direct gap of 4.77 eV.", "Some polarisation reaches 1 per μm at 5.16 eV, and at 5.39 eV all of them do, a spread of 0.23 eV. By axis, it is first reached at 5.16 eV along a, 5.39 eV along b and 5.20 eV along c.", "Up to 12 eV, the mean ε₂, smoothed by 0.1 eV, has peaks of 0.92 at 6.5 eV and 1.6 at 7.7 eV.", "Spin–orbit coupling, which is left out, narrows the least direct gap by 0.15 eV, and may move the onsets by as much."]}, "run_times": {"this_property": ["HSE06 single point with band energies (18 atoms, 3×3×3 k-mesh, bands at 6 k-points): 14 s on 16 vCPUs (AMD EPYC).", "r²SCAN single point with independent-particle optics (18 atoms, 72 k-points, 36-point k-mesh for the optics, 148 bands, k·p interpolation between the k-points): 74 s on 4 vCPUs (Intel Xeon).", "r²SCAN single point with independent-particle optics (18 atoms, 72 k-points, 1 k-point for the optics, 40 empty bands): 20 s on 4 vCPUs (Intel Xeon).", "Together these used 10 vCPU-minutes."]}}